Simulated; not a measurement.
{"formula": "CaCr2Al20", "space_group": "Fd-3m", "property": "phonon spectrum", "method": {"name": "harmonic phonons by finite displacements in r²SCAN", "program": "The DFT code for the forces and phonopy 4.13 for the interpolation, with our own scripts for the force constants and sums", "known_error": "In our tests on crystals that r²SCAN makes magnetic metals, the highest optical frequency at Γ, without any longitudinal shift, was typically 4% from the measured one and at worst 19% (12 crystals), but it gave a stable ferromagnet (hcp Co) a large imaginary mode in two programs."}, "notes": ["The force constants are from frozen waves at 3 distinct wavevectors, on a superlattice that is at least 20 Å across.", "The electrons are smeared by 0.15 eV, which weakens any anomaly that comes from the Fermi surface.", "The sums over the modes are given whether or not the crystal survives to each temperature, and leave out anharmonicity, thermal expansion, the electrons' part and the spins' part.", "The k-points can move a metal's low modes far: in our tests a denser mesh raised one by half in one metal, and made a large imaginary one real in another.", "An instability that the Fermi surface causes between the calculated wavevectors could be missed, as could a weak one to a uniform strain.", "The Debye temperature is that of a Debye spectrum with the same mean frequency, and can lie far from the usual one, which rests on the sound waves.", "The dispersion's lines are in the reciprocal axes of the conventional cell, and run from Γ up to the wave that doubles the primitive cell. A point with * is interpolated, which is least sure for the lowest branches, and can make a real mode imaginary. Only the lowest and the highest modes are listed, and … stands for the rest.", "The remaining notes are on the crystal's structure and ground state.", "r²SCAN puts the magnetic metals Cr, Fe and Co too low in energy beside many of their compounds, so one that has been made can seem unstable, most of all where that element is among its competing phases.", "r²SCAN can give a metal moments that are too large, or that the real one lacks, and can choose the wrong order."], "values": {"has_imaginary_modes": false, "highest_frequency_cm-1": 417, "optical_frequencies_at_gamma_cm-1": [95, 95, 95, 96, 109, 109, 118, 118, 118, 118, 118, 118, 123, 123, 123, 149, 149, 149, 155, 155, 157, 157, 157, 163, 163, 164, 164, 164, 175, 175, 175, 178, 178, 178, 180, 180, 180, 182, 182, 182, 194, 194, 194, 198, 198, 198, 205, 205, 205, 206, 206, 206, 212, 212, 212, 213, 213, 223, 223, 224, 224, 224, 224, 232, 232, 232, 234, 234, 234, 244, 244, 244, 251, 251, 251, 258, 258, 258, 258, 258, 258, 259, 259, 259, 263, 263, 263, 264, 269, 278, 281, 281, 288, 288, 288, 290, 290, 290, 294, 294, 297, 305, 305, 305, 314, 314, 314, 319, 319, 319, 321, 321, 321, 331, 331, 331, 334, 334, 353, 353, 353, 363, 363, 363, 373, 373, 373, 386, 387, 402, 402, 402, 417, 417, 417], "frequencies_at_zone_boundary_cm-1": {"L": [67, 67, 85, 85, 97, 106, 110, 110, 114, 115, 115, 115, 117, 117, 119, 132, 132, 132, 133, 133, 143, 146, 146, 157, 157, 158, 160, 160, 166, 167, 168, 168, 168, 176, 176, 178, 178, 179, 179, 187, 187, 188, 190, 190, 194, 194, 194, 201, 201, 201, 203, 203, 207, 207, 208, 208, 209, 209, 213, 213, 217, 217, 220, 220, 220, 224, 224, 227, 227, 230, 230, 235, 243, 245, 245, 248, 253, 253, 253, 256, 256, 260, 260, 263, 265, 265, 267, 267, 269, 269, 270, 270, 273, 273, 278, 278, 283, 283, 288, 288, 290, 294, 294, 296, 296, 301, 307, 311, 311, 314, 314, 316, 320, 323, 324, 324, 339, 339, 348, 348, 352, 352, 353, 367, 370, 370, 370, 372, 373, 375, 375, 378, 398, 398, 406, 409, 414, 414], "X": [83, 83, 96, 96, 97, 97, 107, 107, 111, 111, 114, 114, 121, 121, 129, 129, 130, 130, 137, 137, 138, 138, 147, 147, 153, 153, 155, 155, 171, 171, 171, 171, 171, 171, 180, 180, 184, 184, 185, 185, 186, 186, 192, 192, 192, 192, 197, 197, 198, 198, 200, 200, 200, 200, 202, 202, 211, 211, 220, 220, 222, 222, 226, 226, 227, 227, 229, 229, 229, 229, 236, 236, 238, 238, 240, 240, 247, 247, 247, 247, 250, 250, 254, 254, 258, 258, 264, 264, 264, 264, 275, 275, 278, 278, 286, 286, 288, 288, 290, 290, 294, 294, 301, 301, 301, 301, 302, 302, 306, 306, 314, 314, 317, 317, 326, 326, 347, 347, 354, 354, 355, 355, 360, 360, 366, 366, 369, 369, 375, 375, 378, 378, 398, 398, 407, 407, 411, 411]}, "dispersion_cm-1": {"(ζ, 0, 0)": {"ζ = 0": [0, 0, 0, 95, 95, 95, 96, 109, 109, 118, 118, 118, 118, 118, 118, 123, 123, 123, 149, 149, 149, 155, 155, 157, 157, 157, 163, 163, 164, 164, 164, 175, 175, 175, 178, 178, 178, 180, 180, 180, "…", 373, 373, 373, 386, 387, 402, 402, 402, 417, 417, 417], "ζ = 1/2*": [50, 50, 80, 94, 98, 98, 103, 105, 109, 113, 113, 118, 119, 120, 120, 120, 124, 124, 137, 141, 141, "…", 382, 400, 400, 402, 414, 414, 414], "ζ = 1": [83, 83, 96, 96, 97, 97, 107, 107, 111, 111, 114, 114, 121, 121, 129, 129, 130, 130, 137, 137, 138, 138, 147, 147, 153, 153, 155, 155, 171, 171, "…", 375, 375, 378, 378, 398, 398, 407, 407, 411, 411]}, "(ζ, ζ, 0)": {"ζ = 0": [0, 0, 0, 95, 95, 95, 96, 109, 109, 118, 118, 118, 118, 118, 118, 123, 123, 123, 149, 149, 149, 155, 155, 157, 157, 157, 163, 163, 164, 164, 164, 175, 175, 175, 178, 178, 178, 180, 180, 180, "…", 373, 373, 373, 386, 387, 402, 402, 402, 417, 417, 417], "ζ = 1/2*": [62, 70, 92, 96, 97, 102, 103, 109, 109, 114, 114, 117, 118, 118, 120, "…", 399, 404, 411, 413, 413], "ζ = 1": [83, 83, 96, 96, 97, 97, 107, 107, 111, 111, 114, 114, 121, 121, 129, 129, 130, 130, 137, 137, 138, 138, 147, 147, 153, 153, 155, 155, 171, 171, "…", 375, 375, 378, 378, 398, 398, 407, 407, 411, 411]}, "(ζ, ζ, ζ)": {"ζ = 0": [0, 0, 0, 95, 95, 95, 96, 109, 109, 118, 118, 118, 118, 118, 118, 123, 123, 123, 149, 149, 149, 155, 155, 157, 157, 157, 163, 163, 164, 164, 164, 175, 175, 175, 178, 178, 178, 180, 180, 180, "…", 373, 373, 373, 386, 387, 402, 402, 402, 417, 417, 417], "ζ = 1/4*": [41, 41, 73, 95, 96, 96, 102, 108, 108, 116, 117, 117, 118, 118, 119, 122, 123, 123, 141, 141, 143, 153, 153, "…", 383, 400, 400, 403, 414, 415, 415], "ζ = 1/2": [67, 67, 85, 85, 97, 106, 110, 110, 114, 115, 115, 115, 117, 117, 119, 131, 132, 132, 133, 133, 143, 146, 146, "…", 378, 398, 398, 406, 409, 414, 414]}}, "density_of_states": {"bin_width_cm-1": 25, "percent_of_modes": [0, 0, 1, 3, 8, 5, 8, 12, 11, 9, 11, 9, 7, 4, 7, 4, 3]}, "mean_frequency_cm-1": 238, "mean_frequency_by_element_cm-1": {"Ca": 192, "Cr": 232, "Al": 240}, "debye_temperature_of_the_mean_frequency_K": 456, "widest_gap_cm-1": 10, "branch_groups": [{"branches": 132, "range_cm-1": [0, 387], "kinetic_energy_percent": {"Al": 87}}, {"branches": 6, "range_cm-1": [397, 417], "kinetic_energy_percent": {"Al": 88, "Cr": 12}}], "zero_point_energy_meV_per_atom": 44.2, "vibrational_free_energy_meV_per_atom": {"50 K": 44, "100 K": 42, "200 K": 31, "298 K": 10, "600 K": -96, "1000 K": -295}, "vibrational_entropy_J_per_K_mol_atoms": {"50 K": 1.1, "100 K": 5.7, "200 K": 16.5, "298 K": 24.8, "600 K": 41.2, "1000 K": 53.7}, "isochoric_heat_capacity_J_per_K_mol_atoms": {"50 K": 3.1, "100 K": 11.0, "200 K": 19.4, "298 K": 22.2, "600 K": 24.2, "1000 K": 24.7}, "isochoric_specific_heat_at_298_K_J_per_g_K": 0.745, "mean_on_site_force_constant_N_per_m": {"Ca": 93, "Cr": 182, "Al": 104}, "rms_displacement_along_one_axis_at_298_K_Å": {"Ca": 0.083, "Cr": 0.067, "Al": 0.092}, "rms_displacement_along_one_axis_at_0_K_Å": {"Ca": 0.049, "Cr": 0.04, "Al": 0.055}}, "structure": {"origin_choice": 2, "cell": {"a": 14.382}, "sites": [["Ca", "8a", 0.125, 0.125, 0.125], ["Cr", "16d", 0.5, 0.5, 0.5], ["Al", "16c", 0, 0, 0], ["Al", "48f", 0.4884, 0.125, 0.125], ["Al", "96g", 0.0584, 0.0584, 0.3262]], "relaxed_in": "r²SCAN", "starting_structure": "a calculated one from the Materials Project"}, "ground_state": {"method": "r²SCAN", "program": "dft", "energy_above_hull_meV_per_atom": 6, "magnetic_order": "ferromagnetic"}, "notes_on_the_results": {"notes": ["The zone's boundary is listed only where a wave doubles the cell. The softest mode there has 83% of its kinetic energy on Al and 17% on Cr, and moves the atoms mostly across the wavevector. Al moves furthest.", "The forces are those of its calculated ferromagnetic order at 0 K."]}, "run_times": {"this_property": ["r²SCAN single point, 37 runs (spin-polarised): from 27 s (46 atoms, 128 k-points) to 6.8 min (92 atoms, 64 k-points) on 16 vCPUs, summing to 2.9 h.", "phonopy, phonon spectrum and thermal properties from given force constants (46 atoms): 3 s on 4 vCPUs (AMD EPYC).", "phonopy, phonon density of states from given force constants (46 atoms): 3 s on 4 vCPUs (AMD EPYC).", "phonopy, phonon dispersion from given force constants (46 atoms): 2 s on 4 vCPUs (AMD EPYC).", "Together these used 46 vCPU-hours."]}}